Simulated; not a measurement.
{"formula": "CsEuZnTe3", "space_group": "Cmcm", "property": "Bader charges", "method": {"name": "r²SCAN+rVV10, with Bader's analysis of the density", "program": "our DFT code", "known_error": "In our tests on over 100 crystals, our DFT code's and VASP's mean charges of an element differed by 0.01 e in the median, and by about 0.3 e at most, in perchlorates, where our DFT code's match a calculation with all the electrons."}, "notes": ["A Bader charge is not an oxidation state: in a salt it's usually smaller, and in an alloy it also counts how the atoms share the space.", "Our own script averages the atoms' charges, and gives any maximum of the density on a bond between two like atoms of a non-metal or metalloid to those atoms.", "Electrons between the atoms, as in an electride, count as an atom's unless the density has a maximum there.", "The values leave out spin–orbit coupling.", "The remaining notes are on the crystal's structure and ground state.", "r²SCAN puts Eu's filled 4f levels too high, which narrows the gap of a compound of divalent Eu or closes it, and its volume can be 5% too small."], "caution": "The crystal's structure or ground state is in some doubt; see the notes after the results.", "values": {"mean_charges_e": {"Cs": 0.78, "Eu": 1.53, "Zn": 0.53, "Te": -0.95}, "mean_basin_volumes_Å3": {"Cs": 39.3, "Eu": 20.0, "Zn": 16.9, "Te": 48.3}}, "structure": {"cell": {"a": 4.444, "b": 16.585, "c": 11.994}, "sites": [["Cs", "4c", 0, 0.2601, 0.25], ["Eu", "4a", 0, 0, 0], ["Zn", "4c", 0, 0.5433, 0.25], ["Te", "4c", 0, 0.9456, 0.25], ["Te", "8f", 0, 0.3727, 0.5629]], "relaxed_in": "r²SCAN+rVV10", "starting_structure": "a calculated one, made by putting other elements into a structure from the Materials Project or the Crystallography Open Database and relaxing it with the learned potential PET-OMat"}, "ground_state": {"method": "r²SCAN+rVV10", "program": "our DFT code", "energy_above_hull_meV_per_atom": 33, "magnetic_order": "antiferromagnetic", "kind_of_order_is_decided_in_this_method": false}, "notes_on_the_results": {"notes": ["The remaining notes are on the crystal's structure and ground state.", "The magnetic order is undecided, since the lowest states are too close to rank with confidence.", "r²SCAN+rVV10 can choose the wrong magnetic order in a metal."]}, "run_times": {"this_property": ["Our DFT code, r²SCAN+rVV10 single point with Bader charges (24 atoms, 120 k-points, spin-polarised): 3.5 min on 16 vCPUs (Intel Xeon)."]}}